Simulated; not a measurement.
{"material": "NiAl(110) on PtCoO₂(11−20) (delafossite structure)", "family": "metal films on ceramics with which they would react", "design": {"metal": "NiAl(110)", "substrate": "PtCoO2(11-20)"}, "interface": "NiAl(110) on PtCoO₂(11−20) (delafossite structure)", "metal_structure": "caesium chloride", "model": "A clean film on a clean face, at 0 K. It is strained to a common cell with at least six of its atoms to a layer, and never to a smaller one or a multiple of that, even where the two lattices match, so it usually meets the face at many different sites. The work of adhesion is the work to part them, or twice the metal's surface energy if that is less. The contact angle follows from it by the Young–Dupré equation.", "method": "r²SCAN+rVV10 with PAW at 450 eV, in the DFT code. The learned potential PET-MAD searched for the face's reconstruction and the film's placing, and DFT relaxed the lowest that it found, with the ceramic's lower half held and the film's outer layers rigid. There is no dipole correction. Each material's crystal and surface energy, and an insulator's band edges, were calculated once beforehand, and aren't among this design's timed runs.", "check_against_measurements": {"summary": "This method failed its check. On 45 pairs that would react, changes in the work of adhesion were 1.3 J/m² from those of liquid drops, mostly read at second hand, where 0.45 was allowed and predicting none gives 0.94. Under half of the large changes had the right sign. The drops' works were divided by 0.78, for temperature. A real drop lies on the products of its reaction, while this film lies on the unreacted crystal. The angle was not scored, and the height and any barrier are unchecked.", "properties": {}}, "warnings": ["The film is perfectly ordered, and none of its elements is let gather at a face. Its contact angle is only formal."], "caution": "Some of these results are doubtful; see the notes after them.", "work_of_adhesion_J_per_m2": 2.79, "work_to_part_J_per_m2": 2.79, "work_to_part_before_sides_relax_J_per_m2": 3.34, "work_to_part_by_PET_MAD_J_per_m2": 2.3, "given_back_as_sides_relax_J_per_m2": {"film": 0.28, "ceramic": 0.28}, "contact_angle_degrees": 67, "metal_surface_energy_J_per_m2": 2.0, "ceramic_surface_energy_mean_of_both_faces_J_per_m2": 2.42, "first_layer_above_highest_ceramic_atom_angstrom": 1.88, "first_layer_to_nearest_ceramic_atom": {"Al–Co": {"least_angstrom": 2.32, "mean_angstrom": 2.9, "film_atoms": 5, "film_atoms_near_the_least": 2, "near_means_within_angstrom": 0.35}, "Al–Pt": {"least_angstrom": 2.44, "mean_angstrom": 2.78, "film_atoms": 5, "film_atoms_near_the_least": 2, "near_means_within_angstrom": 0.35}, "Al–O": {"least_angstrom": 1.91, "mean_angstrom": 2.21, "film_atoms": 5, "film_atoms_near_the_least": 4, "near_means_within_angstrom": 0.35}, "Ni–Co": {"least_angstrom": 2.49, "mean_angstrom": 2.88, "film_atoms": 5, "film_atoms_near_the_least": 4, "near_means_within_angstrom": 0.35}, "Ni–Pt": {"least_angstrom": 2.41, "mean_angstrom": 3.16, "film_atoms": 5, "film_atoms_near_the_least": 1, "near_means_within_angstrom": 0.35}, "Ni–O": {"least_angstrom": 2.7, "mean_angstrom": 2.83, "film_atoms": 5, "film_atoms_near_the_least": 4, "near_means_within_angstrom": 0.35}}, "in_the_top_angstrom_of_a_cell_of_the_bare_face": "2 O, 1 Co and 1 Pt", "area_angstrom2": 57.7, "film_principal_strains": [0.0152, -0.016], "angle_as_laid_between_film_shortest_in_plane_bond_and_face_shortest_repeat_degrees": 0.0, "k_mesh": [5, 2, 1], "crystals": ["PtCoO₂ is indexed in R-3m, with a = 2.811 Å, c = 17.763 Å, as DFT relaxed it. It started from the Materials Project's entry mp-19210, which PET-MAD relaxed first.", "NiAl is indexed in Pm-3m, with a = 2.857 Å, as DFT relaxed it. It started from the Crystallography Open Database's entry 9008802, which PET-MAD relaxed first."], "structure_relaxed_by_PET_MAD": {"cell_angstrom": [[4.869, 0.0, 0.0], [1.623, 11.842, 0.0], [0.0, 0.0, 26.062]], "elements": ["Co", "Co", "Pt", "Pt", "O", "O", "O", "O", "Co", "Co", "Pt", "Pt", "O", "O", "O", "O", "Co", "Co", "Pt", "Pt", "O", "O", "O", "O", "Co", "Co", "Pt", "Pt", "O", "O", "O", "O", "Co", "Co", "Pt", "Pt", "O", "O", "O", "O", "Co", "Co", "Pt", "Pt", "O", "O", "O", "O", "Al", "Al", "Al", "Al", "Al", "Ni", "Ni", "Ni", "Ni", "Ni", "Al", "Al", "Al", "Al", "Al", "Ni", "Ni", "Ni", "Ni", "Ni", "Al", "Al", "Al", "Al", "Al", "Ni", "Ni", "Ni", "Ni", "Ni", "Al", "Al", "Al", "Al", "Al", "Ni", "Ni", "Ni", "Ni", "Ni"], "positions_angstrom": [[4.06, 2.964, 5.564], [2.437, 8.886, 5.564], [2.437, 0.004, 5.669], [0.814, 5.925, 5.669], [0.752, 3.955, 5.501], [3.998, 9.876, 5.501], [2.497, 1.975, 5.5], [5.743, 7.896, 5.5], [1.624, 2.963, 6.836], [4.87, 8.884, 6.836], [0.002, 0.002, 6.892], [3.248, 5.923, 6.892], [3.232, 3.935, 6.9], [1.609, 9.856, 6.9], [4.885, 1.99, 6.898], [3.262, 7.911, 6.898], [4.058, 2.96, 8.314], [2.435, 8.882, 8.314], [2.435, 0.0, 8.314], [0.812, 5.921, 8.314], [0.812, 3.927, 8.314], [4.058, 9.848, 8.314], [2.435, 1.994, 8.314], [5.681, 7.915, 8.314], [1.673, 2.958, 9.727], [4.819, 8.883, 9.727], [-0.002, -0.001, 9.711], [3.244, 5.921, 9.706], [3.302, 3.914, 9.743], [1.583, 9.84, 9.714], [4.91, 2.002, 9.712], [3.19, 7.93, 9.744], [4.186, 2.964, 11.163], [2.305, 8.879, 11.167], [2.433, -0.0, 11.143], [0.809, 5.921, 11.061], [0.914, 3.94, 11.138], [3.952, 9.839, 11.145], [2.541, 2.003, 11.143], [5.577, 7.903, 11.138], [1.848, 3.037, 12.579], [4.645, 8.802, 12.58], [-0.002, 0.001, 12.443], [3.238, 5.922, 12.421], [3.469, 3.946, 12.572], [1.421, 9.828, 12.563], [5.072, 2.015, 12.555], [3.018, 7.9, 12.581], [5.485, 2.274, 14.397], [7.286, 0.006, 14.007], [7.262, 7.228, 14.31], [8.933, 4.618, 14.313], [10.714, 9.588, 14.402], [7.903, 2.321, 14.705], [4.844, 0.013, 14.869], [9.751, 7.096, 14.554], [6.45, 4.752, 14.553], [8.296, 9.528, 14.697], [7.232, 3.595, 16.545], [8.851, 1.223, 16.61], [8.966, 8.266, 16.544], [5.665, 5.928, 16.517], [7.345, 10.636, 16.602], [6.432, 1.183, 16.534], [9.764, 10.674, 16.532], [8.099, 5.934, 16.444], [9.667, 3.561, 16.443], [6.534, 8.294, 16.439], [5.664, 2.377, 18.542], [7.287, 0.008, 18.542], [7.287, 7.113, 18.542], [8.91, 4.745, 18.542], [10.534, 9.482, 18.542], [8.099, 2.377, 18.542], [4.853, 0.008, 18.542], [9.722, 7.114, 18.542], [6.476, 4.745, 18.542], [8.099, 9.482, 18.542], [7.287, 3.561, 20.562], [8.91, 1.192, 20.562], [8.91, 8.298, 20.562], [5.664, 5.929, 20.562], [7.287, 10.666, 20.562], [6.476, 1.192, 20.562], [9.722, 10.666, 20.562], [8.099, 5.929, 20.562], [9.722, 3.561, 20.562], [6.476, 8.298, 20.562]]}, "structure_relaxed_by_DFT": {"cell_angstrom": [[4.869, 0.0, 0.0], [1.623, 11.842, 0.0], [0.0, 0.0, 26.062]], "elements": ["Co", "Co", "Pt", "Pt", "O", "O", "O", "O", "Co", "Co", "Pt", "Pt", "O", "O", "O", "O", "Co", "Co", "Pt", "Pt", "O", "O", "O", "O", "Co", "Co", "Pt", "Pt", "O", "O", "O", "O", "Co", "Co", "Pt", "Pt", "O", "O", "O", "O", "Co", "Co", "Pt", "Pt", "O", "O", "O", "O", "Al", "Al", "Al", "Al", "Al", "Ni", "Ni", "Ni", "Ni", "Ni", "Al", "Al", "Al", "Al", "Al", "Ni", "Ni", "Ni", "Ni", "Ni", "Al", "Al", "Al", "Al", "Al", "Ni", "Ni", "Ni", "Ni", "Ni", "Al", "Al", "Al", "Al", "Al", "Ni", "Ni", "Ni", "Ni", "Ni"], "positions_angstrom": [[4.06, 2.964, 5.564], [2.437, 8.886, 5.564], [2.437, 0.004, 5.669], [0.814, 5.925, 5.669], [0.752, 3.955, 5.501], [3.998, 9.876, 5.501], [2.497, 1.975, 5.5], [5.743, 7.896, 5.5], [1.624, 2.963, 6.836], [4.87, 8.884, 6.836], [0.002, 0.002, 6.892], [3.248, 5.923, 6.892], [3.232, 3.935, 6.9], [1.609, 9.856, 6.9], [4.885, 1.99, 6.898], [3.262, 7.911, 6.898], [4.058, 2.96, 8.314], [2.435, 8.882, 8.314], [2.435, 0.0, 8.314], [0.812, 5.921, 8.314], [0.812, 3.927, 8.314], [4.058, 9.848, 8.314], [2.435, 1.994, 8.314], [5.681, 7.915, 8.314], [1.673, 2.961, 9.72], [4.819, 8.882, 9.72], [-0.001, 0.001, 9.687], [3.246, 5.922, 9.681], [3.298, 3.923, 9.733], [1.579, 9.847, 9.704], [4.912, 1.996, 9.706], [3.194, 7.92, 9.733], [4.185, 2.965, 11.159], [2.305, 8.882, 11.157], [2.435, 0.002, 11.111], [0.811, 5.922, 11.041], [0.908, 3.945, 11.108], [3.953, 9.844, 11.117], [2.537, 2.002, 11.119], [5.582, 7.899, 11.108], [1.843, 3.029, 12.589], [4.646, 8.817, 12.587], [0.0, 0.002, 12.42], [3.244, 5.926, 12.394], [3.47, 3.944, 12.561], [1.409, 9.825, 12.549], [5.079, 2.021, 12.548], [3.017, 7.906, 12.559], [5.469, 2.269, 14.398], [7.291, 0.005, 14.004], [7.28, 7.22, 14.296], [8.927, 4.628, 14.3], [10.739, 9.585, 14.4], [7.877, 2.332, 14.682], [4.852, 0.007, 14.835], [9.76, 7.112, 14.528], [6.449, 4.735, 14.529], [8.33, 9.516, 14.676], [7.214, 3.591, 16.524], [8.847, 1.218, 16.57], [8.99, 8.259, 16.521], [5.669, 5.925, 16.484], [7.356, 10.633, 16.567], [6.424, 1.176, 16.527], [9.778, 10.677, 16.525], [8.104, 5.923, 16.414], [9.636, 3.554, 16.422], [6.569, 8.295, 16.419], [5.667, 2.373, 18.512], [7.29, 0.005, 18.512], [7.29, 7.11, 18.512], [8.913, 4.742, 18.512], [10.536, 9.478, 18.512], [8.101, 2.373, 18.512], [4.855, 0.005, 18.512], [9.724, 7.11, 18.512], [6.478, 4.742, 18.512], [8.101, 9.478, 18.512], [7.29, 3.557, 20.533], [8.913, 1.189, 20.533], [8.913, 8.294, 20.533], [5.667, 5.926, 20.533], [7.29, 10.663, 20.533], [6.478, 1.189, 20.533], [9.724, 10.663, 20.533], [8.101, 5.926, 20.533], [9.724, 3.557, 20.533], [6.478, 8.294, 20.533]]}, "notes_on_the_results": {"known_limit": "There is no Hubbard U, and no spin unless the metal is a magnet, so the oxide's metal ions at the cut face may be poorly described. ", "warnings": ["By PET-MAD's energies of known phases, these two would react, by 0.68 eV an atom. This is their contact before any new phase has grown."]}, "run_times": ["search of a film's placings with PET-MAD (88 atoms): 54 s on 16 vCPUs (Intel Xeon).", "r²SCAN+rVV10 relaxation of a slab, 5 runs (40 to 88 atoms): 38 to 109 s each on 16 vCPUs (AMD EPYC)."]}